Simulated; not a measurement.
{"title": "Ligand exchange on a hydrogen-ended face, on Si₀.₅Ge₀.₅(100)-(2×1), with one H on each dimer atom: AlCl₃ monomer binds at Si–H and loses Cl as HCl", "sort": "ligand exchange on a hydrogen-ended face", "process": "Steps of this sort occur in a precursor's half-cycle of atomic layer deposition. These molecules and this surface are one of many combinations that were calculated for comparison, and need not be a working process.", "equation": "Si–H* + AlCl₃ → Si–AlCl₂* + HCl", "notation": "A star marks what is bound to the surface. AlCl₃ arrives as a monomer. Such compounds can form dimers or chains, and the energies leave out what it takes to part those.", "surface": "Si₀.₅Ge₀.₅(100)-(2×1), with one H on each dimer atom", "molecules": ["AlCl₃, aluminium trichloride", "HCl, hydrogen chloride"], "series": [{"series": "on several surfaces: AlCl₃ monomer binds at X–H and loses Cl as HCl", "what_changes": "the surface", "here": "Si₀.₅Ge₀.₅(100)-(2×1), with one H on each dimer atom"}, {"series": "on Si₀.₅Ge₀.₅(100)-(2×1), with one H on each dimer atom: MCl₃ binds at Si–H and loses Cl as HCl", "what_changes": "the central atom M", "here": "Al (monomer)"}, {"series": "on Si₀.₅Ge₀.₅(100)-(2×1), with one H on each dimer atom: AlL₃ binds at Si–H and loses L as HL", "what_changes": "the ligand L", "here": "Cl (monomer)"}], "method": {"slab": "The slab was cut from the bulk crystal, with 7 atomic layers and an H-capped back. The lowest 2 layers and their H are held. The cell has r²SCAN+rVV10's own lattice constants. The alloy is one random arrangement, with each layer half Ge and every dimer Si–Ge, whereas Ge gathers at a real face. For this record DFT relaxed all but the 32 held atoms of the slab's 80 (Ge₂₈Si₂₈H₂₄), in a periodic cell of 11.07 by 11.07 Å at 90° (1.22 nm²) that is 25 Å high.", "dft": "Plane-wave PAW DFT in our DFT code, with a cutoff of 510 eV (around which the plane waves fade out), a 2×2 mesh of k-points shifted from Γ by 0.5 and 0.5 of a step, Gaussian smearing of 0.01 eV and a dipole correction. Each gas is one molecule in a box, at the same cutoff. Structures were converged on r²SCAN+rVV10's own forces, to 0.03 eV/Å unless a doubt says otherwise, by our optimiser, in which a learned potential only chooses the next point. Each energy is then a single point with a search for lower electronic states, magnetic ones included. The values in HSE06-D3(BJ), rev-vdW-DF2, RPBE and ωB97M-V are such single points on r²SCAN+rVV10's structures, and not those methods' own minima or saddles. RPBE has no dispersion term, so can put a state that dispersion binds, as it does a large adsorbed molecule, far too high. The values on a finer k-mesh are single points on the same structures. VASP 6.6.1 repeated r²SCAN+rVV10's single points, with its own PAW datasets and a cutoff of 600 eV.", "search": "Paths were searched with the potential PET-MAD (PET-MAD-S 1.6, learned from r²SCAN without spin), with D3(BJ) added. From 6 choices of reacting atoms it relaxed 198 poses with the bonds half made, tried to climb from 10 of them to saddles, and drove the bonds from 20 other starts, and found 18 paths, repeats included. The choices were of these sorts: at a SiH bonded to three Ge, with that group's own hydrogen; at a SiH bonded to two Ge and one Si, with that group's own hydrogen; at a SiH bonded to one Ge and two Si, with that group's own hydrogen. A second learned potential made 129 further searches for saddles and relaxed 200 poses of the adsorbed gas. 10 of the lowest paths were then tried in DFT. The record gives one that runs downhill from the gas if there is one, and otherwise the lowest, preferring those without side reactions. Each saddle has a negative curvature in DFT, and was followed down on both sides. A lower path, or another reaction altogether, may exist. Any barrier between the gas and the path's start wasn't searched for in DFT.", "clusters": "A value “on a cluster” is the slab's in ωB97M-V, plus the named method's less ωB97M-V's on H10AlCl3GeSi3, which is cut from each structure around the reacting atoms, with H on its 8 cut bonds. A gas is its own cluster. Those runs are our DFT code's, all-electron and scalar-relativistic, with the functionals in x2c-TZVPPall with added diffuse functions, and with no counterpoise correction. CCSD(T) is on restricted Hartree–Fock orbitals, with a frozen core and frozen natural orbitals, in x2c-TZVPPall, and MP2 adds the step to x2c-QZVPPall with diffuse functions, without extrapolating. Whatever the cluster leaves out, such as most of a molecule's binding by dispersion, stays the hybrid's. As a test of the cut, the change from r²SCAN+rVV10 to ωB97M-V in the barrier differs by 0.02 eV between cluster and slab, or 2% of that value.", "zero_point_terms": "They are harmonic, from the vibrations of 10 atoms at and around the reacting bonds, with all the others held. Each is for r²SCAN+rVV10's own states, and needn't suit a method whose value is between others.", "warnings": "The optimiser's points go through the program's interface for dynamics, which can warn of a trajectory's energy whenever the search jumps to an unrelated structure. A real change of electronic state at a given structure shows against its single point, and is then listed as a doubt."}, "known_errors": ["This sort of step hasn't been checked against measurements. Where 17 of our saddles' energies from the gas were set against experiments, mostly for small molecules on silicon and metals, r²SCAN+rVV10 was off by 0.38 eV on average (70% of their mean size), and too low in 16. On the same structures the error was 0.30 eV (55%) in rev-vdW-DF2, 0.28 eV (51%) in RPBE.", "In 97 random steps of this kind, searched with one potential, a second search with twice the tries found a path more than 0.1 eV lower, or one with no barrier, in 16, where barriers averaged 0.9 eV. Three slower ones hadn't ended, and neither search can find a mechanism that wasn't among its routes.", "On our structures, mostly of non-metals, VASP's single points repeated 133 of r²SCAN+rVV10's barriers to 0.008 eV on average (1% of their mean size), and 159 reaction energies to 0.012 eV (1%). A finer k-mesh moved such values by under 0.01 eV on average (under 1%), and by 0.17 eV at most.", "Energies are electronic ones, extrapolated to no smearing, with no zero-point, thermal or entropy terms and no spin–orbit coupling. They hold for this slab and coverage, and the slab's size wasn't varied for this case."], "reacting_bonds": {"site_and_mechanism": "at a SiH bonded to one Ge and two Si, with that group's own hydrogen", "bonds_to_form": ["H79–Cl82", "Al81–Si55"], "bonds_to_break": ["Si55–H79"], "bonds_free_to_break_or_stay": ["Al81–Cl82"]}, "outcome": "One saddle was found on the path. The path's largest rise is from the path's start to the products apart.", "values": [{"quantity": "barrier", "definition": "The energy of the saddle less that of the path's start.", "eV": {"r²SCAN+rVV10": 1.46, "CCSD(T) on a cluster": 1.7, "HSE06-D3(BJ)": 1.41, "rev-vdW-DF2": 1.37, "RPBE": 1.32, "ωB97M-V": 1.72, "r²SCAN+rVV10 on a finer k-mesh": 1.46, "r²SCAN+rVV10 in VASP": 1.46}, "agreement": "The slab's 4 methods with dispersion span 0.35 eV, or 24% of r²SCAN+rVV10's value.", "zero_point_term_to_add_eV": {"r²SCAN+rVV10": -0.09}}, {"quantity": "saddle's energy from the gas", "definition": "The energy of the saddle less that of the reactants apart. It's negative where the saddle lies below the gas's level.", "eV": {"r²SCAN+rVV10": 0.69, "CCSD(T) on a cluster": 0.89, "HSE06-D3(BJ)": 0.45, "rev-vdW-DF2": 0.67, "RPBE": 1.46, "ωB97M-V": 0.88, "r²SCAN+rVV10 on a finer k-mesh": 0.69, "r²SCAN+rVV10 in VASP": 0.67}, "agreement": "The slab's 4 methods with dispersion agree on the sign, and span 0.43 eV, or 62% of r²SCAN+rVV10's value. RPBE, without dispersion, has the same sign as r²SCAN+rVV10.", "zero_point_term_to_add_eV": {"r²SCAN+rVV10": -0.07}}, {"quantity": "reverse barrier", "definition": "The energy of the saddle less that of the path's end.", "eV": {"r²SCAN+rVV10": 0.29, "CCSD(T) on a cluster": 0.32, "HSE06-D3(BJ)": 0.3, "rev-vdW-DF2": 0.31, "RPBE": 0.45, "ωB97M-V": 0.3, "r²SCAN+rVV10 on a finer k-mesh": 0.29, "r²SCAN+rVV10 in VASP": 0.29}, "agreement": "The slab's 4 methods with dispersion span 0.02 eV, or 7% of r²SCAN+rVV10's value.", "zero_point_term_to_add_eV": {"r²SCAN+rVV10": -0.05}}, {"quantity": "largest rise", "definition": "Each method's own largest rise from one state to a later one, between the reactants and the products, among the states that it calculated. In r²SCAN+rVV10 it's from the path's start to the products apart.", "eV": {"r²SCAN+rVV10": 1.74, "CCSD(T) on a cluster": 1.73, "HSE06-D3(BJ)": 1.65, "rev-vdW-DF2": 1.54, "RPBE": 1.46, "ωB97M-V": 1.8, "r²SCAN+rVV10 on a finer k-mesh": 1.74, "r²SCAN+rVV10 in VASP": 1.75}, "agreement": "The slab's 4 methods with dispersion span 0.26 eV, or 15% of r²SCAN+rVV10's value.", "zero_point_term_to_add_eV": {"r²SCAN+rVV10": -0.06}}, {"quantity": "adsorption energy", "definition": "The energy of the path's start less that of the reactants apart. It's negative where the gas binds, before it reacts. Only places near the reacting sites were searched.", "eV": {"r²SCAN+rVV10": -0.77, "CCSD(T) on a cluster": -0.81, "HSE06-D3(BJ)": -0.96, "rev-vdW-DF2": -0.7, "RPBE": 0.14, "ωB97M-V": -0.83, "r²SCAN+rVV10 on a finer k-mesh": -0.77, "r²SCAN+rVV10 in VASP": -0.79}, "agreement": "The slab's 4 methods with dispersion agree on the sign, and span 0.26 eV, or 34% of r²SCAN+rVV10's value. RPBE, without dispersion, has the opposite sign to r²SCAN+rVV10.", "zero_point_term_to_add_eV": {"r²SCAN+rVV10": 0.02}}, {"quantity": "reaction energy", "definition": "The energy of the products apart less that of the reactants apart. It's negative where the step releases energy. The surface after was relaxed from this path's end, and may not be in its lowest form.", "eV": {"r²SCAN+rVV10": 0.97, "CCSD(T) on a cluster": 0.92, "HSE06-D3(BJ)": 0.69, "rev-vdW-DF2": 0.84, "RPBE": 1.13, "ωB97M-V": 0.96, "r²SCAN+rVV10 on a finer k-mesh": 0.97, "r²SCAN+rVV10 in VASP": 0.96}, "agreement": "The slab's 4 methods with dispersion agree on the sign, and span 0.28 eV, or 29% of r²SCAN+rVV10's value. RPBE, without dispersion, has the same sign as r²SCAN+rVV10.", "zero_point_term_to_add_eV": {"r²SCAN+rVV10": -0.04}}, {"quantity": "reaction energy before anything leaves", "definition": "The energy of the path's end less that of the reactants apart.", "eV": {"r²SCAN+rVV10": 0.4, "CCSD(T) on a cluster": 0.58, "HSE06-D3(BJ)": 0.16, "rev-vdW-DF2": 0.35, "RPBE": 1.01, "ωB97M-V": 0.58, "r²SCAN+rVV10 on a finer k-mesh": 0.4, "r²SCAN+rVV10 in VASP": 0.38}, "agreement": "The slab's 4 methods with dispersion agree on the sign, and span 0.42 eV, or 105% of r²SCAN+rVV10's value. RPBE, without dispersion, has the same sign as r²SCAN+rVV10.", "zero_point_term_to_add_eV": {"r²SCAN+rVV10": -0.02}}, {"quantity": "desorption energy of what leaves", "definition": "The energy of the products apart less that of the path's end. It includes the surface's relaxation afterwards, and no barrier to it was searched for.", "eV": {"r²SCAN+rVV10": 0.57, "CCSD(T) on a cluster": 0.34, "HSE06-D3(BJ)": 0.54, "rev-vdW-DF2": 0.49, "RPBE": 0.12, "ωB97M-V": 0.38, "r²SCAN+rVV10 on a finer k-mesh": 0.57, "r²SCAN+rVV10 in VASP": 0.58}, "agreement": "The slab's 4 methods with dispersion agree on the sign, and span 0.19 eV, or 33% of r²SCAN+rVV10's value. RPBE, without dispersion, has the same sign as r²SCAN+rVV10.", "zero_point_term_to_add_eV": {"r²SCAN+rVV10": -0.02}}], "rate_constants": {"about": "log₁₀ of rates in s⁻¹ over one saddle at one site, by harmonic transition-state theory. Each takes its method's energies, and r²SCAN+rVV10's quantum vibrations of the atoms that the zero-point terms cover, with those under 50 cm⁻¹ raised to that. The spread is that of the methods with dispersion. It isn't the whole error, since tunnelling, other paths, anharmonic motion and the other atoms' entropy are left out. None is given where a barrier is too low for the theory, or from a molecule that the method binds by under 3kT. They haven't been checked against measurements, and aren't rates of growth or etching.", "tables": [{"of": "From the gas over the saddle. It's for a free site and an ideal gas at 1 Torr, and holds while adsorbed molecules mostly desorb again. None is given where they would mostly fill the site. The products lie above this saddle, so the whole step can be far slower.", "rates": [{"celsius": 100, "log10_per_second": {"r²SCAN+rVV10": -7.6, "CCSD(T) on a cluster": -10.3, "HSE06-D3(BJ)": null, "rev-vdW-DF2": -7.2, "RPBE": -18.0, "ωB97M-V": -10.1}}, {"celsius": 200, "log10_per_second": {"r²SCAN+rVV10": -5.5, "CCSD(T) on a cluster": -7.7, "HSE06-D3(BJ)": -3.0, "rev-vdW-DF2": -5.3, "RPBE": -13.8, "ωB97M-V": -7.6}, "spread_in_decades": 4.7}, {"celsius": 300, "log10_per_second": {"r²SCAN+rVV10": -4.2, "CCSD(T) on a cluster": -6.0, "HSE06-D3(BJ)": -2.1, "rev-vdW-DF2": -4.0, "RPBE": -11.0, "ωB97M-V": -5.9}, "spread_in_decades": 3.9}, {"celsius": 400, "log10_per_second": {"r²SCAN+rVV10": -3.2, "CCSD(T) on a cluster": -4.7, "HSE06-D3(BJ)": -1.4, "rev-vdW-DF2": -3.0, "RPBE": -9.0, "ωB97M-V": -4.7}, "spread_in_decades": 3.3}]}, {"of": "From the path's start over the saddle. The molecule can desorb instead, so this doesn't rank gases by how readily they react. The products lie above this saddle, so the whole step can be far slower.", "rates": [{"celsius": 100, "log10_per_second": {"r²SCAN+rVV10": -5.9, "CCSD(T) on a cluster": -9.1, "HSE06-D3(BJ)": -5.2, "rev-vdW-DF2": -4.6, "RPBE": null, "ωB97M-V": -9.3}, "spread_in_decades": 4.7}, {"celsius": 200, "log10_per_second": {"r²SCAN+rVV10": -1.9, "CCSD(T) on a cluster": -4.4, "HSE06-D3(BJ)": -1.3, "rev-vdW-DF2": -0.9, "RPBE": null, "ωB97M-V": -4.6}, "spread_in_decades": 3.7}, {"celsius": 300, "log10_per_second": {"r²SCAN+rVV10": 0.8, "CCSD(T) on a cluster": -1.3, "HSE06-D3(BJ)": 1.2, "rev-vdW-DF2": 1.6, "RPBE": null, "ωB97M-V": -1.5}, "spread_in_decades": 3.1}, {"celsius": 400, "log10_per_second": {"r²SCAN+rVV10": 2.6, "CCSD(T) on a cluster": 0.8, "HSE06-D3(BJ)": 3.0, "rev-vdW-DF2": 3.3, "RPBE": null, "ωB97M-V": 0.7}, "spread_in_decades": 2.6}]}, {"of": "Backwards from the path's end over the saddle. The molecule can desorb instead, so this doesn't rank gases by how readily they react.", "rates": [{"celsius": 100, "log10_per_second": {"r²SCAN+rVV10": 9.4, "CCSD(T) on a cluster": 9.1, "HSE06-D3(BJ)": 9.4, "rev-vdW-DF2": 9.1, "RPBE": null, "ωB97M-V": 9.3}, "spread_in_decades": 0.3}, {"celsius": 200, "log10_per_second": {"r²SCAN+rVV10": 10.2, "CCSD(T) on a cluster": 9.9, "HSE06-D3(BJ)": 10.1, "rev-vdW-DF2": 10.0, "RPBE": null, "ωB97M-V": 10.1}, "spread_in_decades": 0.3}, {"celsius": 300, "log10_per_second": {"r²SCAN+rVV10": 10.7, "CCSD(T) on a cluster": 10.5, "HSE06-D3(BJ)": 10.7, "rev-vdW-DF2": 10.5, "RPBE": null, "ωB97M-V": 10.6}, "spread_in_decades": 0.2}, {"celsius": 400, "log10_per_second": {"r²SCAN+rVV10": 11.1, "CCSD(T) on a cluster": 10.9, "HSE06-D3(BJ)": 11.0, "rev-vdW-DF2": 10.9, "RPBE": null, "ωB97M-V": 11.0}, "spread_in_decades": 0.2}]}]}, "notes": ["A separate search over sites and conformers found no product of this equation alone that lies more than 0.05 eV below this path's."], "states": {"about": "All of these are r²SCAN+rVV10's, unless a key names another method. An atom's number is its place in the cell, and a bonded neighbour is any atom within about 1.3 times the sum of the covalent radii, which at a saddle can be a mere contact. Energies count from the surface before the step, with any arriving gas far away. An imaginary wavenumber is from DFT's curvature along a direction that the optimiser's model gave, so its size is a lower limit. Stiff vibrations are the harmonic ones above 1300 cm⁻¹, of the atoms around the reacting bonds alone. Bader's charges are left out where their basins were doubtful, and on a slab with covalent bonds between like atoms, where their signs can mislead. Löwdin's are on another scale, and are too positive by the electrons that their orbitals miss, as their mean shows. A slab's gap and edges are those of the whole thin slab at its k-points, surface states and underside included, so they aren't the material's own. Those points omit Γ, so they can overstate even the slab's gap, and serve only to compare states. Where a molecule has no bound empty level, its LUMO is a state of its box. The dipole is the whole cell's, and is positive where its positive end is on top.", "in_order": [{"state": "the surface before the step", "is": "a minimum", "lengths_Å": {"Si55–H79": 1.49}, "stiff_vibrations_per_cm": [2058, 2159], "bonded_neighbours_Å": {"Si55": "H79 1.49, Si47 2.35, Si48 2.36, Ge54 2.45", "H79": "Si55 1.49"}, "loewdin_charges_e": {"Si55": 0.17, "H79": -0.04, "mean of all atoms": 0.03}, "gap_eV": {"r²SCAN+rVV10": 1.68, "HSE06-D3(BJ)": 2.07}, "band_edges_from_the_vacuum_eV": {"r²SCAN+rVV10": {"highest_filled": -5.06, "lowest_empty": -3.38}, "HSE06-D3(BJ)": {"highest_filled": -5.27, "lowest_empty": -3.2}}, "dipole_e_Å": 0.01}, {"state": "the arriving gas", "is": "a molecule of AlCl₃", "lengths_Å": {"Al81–Cl82": 2.07}, "bonded_neighbours_Å": {"Al81": "Cl83 2.07, Cl84 2.07, Cl82 2.07", "Cl82": "Al81 2.07"}, "loewdin_charges_e": {"Al81": 1.07, "Cl82": -0.28, "mean of all atoms": 0.06}, "homo_lumo_gap_eV": {"r²SCAN+rVV10": 6.51, "HSE06-D3(BJ)": 7.14}}, {"state": "the path's start", "is": "a minimum", "energy_eV": -0.77, "lengths_Å": {"H79–Cl82": 2.89, "Al81–Si55": 3.2, "Si55–H79": 1.55, "Al81–Cl82": 2.09}, "stiff_vibrations_per_cm": [2019, 2072], "bonded_neighbours_Å": {"Si55": "H79 1.55, Si47 2.34, Si48 2.35, Ge54 2.44", "H79": "Si55 1.55, Al81 1.80", "Al81": "H79 1.80, Cl82 2.09, Cl83 2.10, Cl84 2.10", "Cl82": "Al81 2.09"}, "loewdin_charges_e": {"Si55": 0.25, "H79": -0.15, "Al81": 0.97, "Cl82": -0.3, "mean of all atoms": 0.03}, "gap_eV": {"r²SCAN+rVV10": 1.62, "HSE06-D3(BJ)": 2.01}, "dipole_e_Å": -0.41, "other_bonds_since_the_reactants": "H79–Al81 formed"}, {"state": "the saddle", "is": "a saddle", "energy_eV": 0.69, "lengths_Å": {"H79–Cl82": 1.43, "Al81–Si55": 2.48, "Si55–H79": 2.15, "Al81–Cl82": 2.38}, "angles_deg": {"Si55–H79–Cl82": 154, "Al81–Cl82–H79": 61, "H79–Si55–Al81": 53, "Cl82–Al81–Si55": 92}, "imaginary_wavenumber_per_cm": 439, "stiff_vibrations_per_cm": [1430, 2042], "bonded_neighbours_Å": {"Si55": "Si47 2.36, Si48 2.36, Al81 2.48, Ge54 2.50", "H79": "Cl82 1.43", "Al81": "Cl83 2.10, Cl84 2.10, Cl82 2.38, Si55 2.48", "Cl82": "H79 1.43, Al81 2.38"}, "loewdin_charges_e": {"Si55": -0.15, "H79": 0.21, "Al81": 0.79, "Cl82": -0.09, "mean of all atoms": 0.03}, "gap_eV": {"r²SCAN+rVV10": 1.65, "HSE06-D3(BJ)": 2.05}, "dipole_e_Å": -0.08}, {"state": "the path's end", "is": "a minimum", "energy_eV": 0.4, "lengths_Å": {"H79–Cl82": 1.39, "Al81–Si55": 2.43, "Si55–H79": 3.23, "Al81–Cl82": 2.42}, "stiff_vibrations_per_cm": [1408, 1923], "bonded_neighbours_Å": {"Si55": "Si47 2.35, Si48 2.36, Al81 2.43, Ge54 2.46", "H79": "Cl82 1.39", "Al81": "Cl84 2.11, Cl83 2.11, Cl82 2.42, Si55 2.43", "Cl82": "H79 1.39, Al81 2.42"}, "loewdin_charges_e": {"Si55": -0.12, "H79": 0.23, "Al81": 0.75, "Cl82": -0.05, "mean of all atoms": 0.03}, "gap_eV": {"r²SCAN+rVV10": 1.69, "HSE06-D3(BJ)": 2.08}, "dipole_e_Å": -0.28}, {"state": "the surface after the step", "is": "a minimum", "lengths_Å": {"Al81–Si55": 2.4}, "stiff_vibrations_per_cm": [2055], "bonded_neighbours_Å": {"Si55": "Si48 2.36, Si47 2.36, Al81 2.40, Ge54 2.46", "Al81": "Cl84 2.09, Cl83 2.10, Si55 2.40"}, "loewdin_charges_e": {"Si55": -0.12, "Al81": 0.81, "mean of all atoms": 0.03}, "gap_eV": {"r²SCAN+rVV10": 1.68, "HSE06-D3(BJ)": 2.08}, "band_edges_from_the_vacuum_eV": {"r²SCAN+rVV10": {"highest_filled": -5.4, "lowest_empty": -3.72}, "HSE06-D3(BJ)": {"highest_filled": -5.63, "lowest_empty": -3.55}}, "dipole_e_Å": -0.22}, {"state": "the leaving gas", "is": "a molecule of HCl", "lengths_Å": {"H79–Cl82": 1.28}, "stiff_vibrations_per_cm": [2968], "bonded_neighbours_Å": {"H79": "Cl82 1.28", "Cl82": "H79 1.28"}, "loewdin_charges_e": {"H79": 0.28, "Cl82": -0.19, "mean of all atoms": 0.05}, "homo_lumo_gap_eV": {"r²SCAN+rVV10": 7.77, "HSE06-D3(BJ)": 8.29}}]}, "structures": {"about": "Positions in Å of the reacting groups and the atoms that hold them, with the vacuum along +z. The slab is periodic in its plane, so two bonded atoms may be printed a cell apart. The minima and saddles are r²SCAN+rVV10's.", "the path's start": "Si47 -1.32 9.59 13.92; Si48 1.48 12.38 13.83; Ge54 2.31 8.82 15.09; Si55 0.57 10.53 14.94; H79 0.34 10.83 16.44; Al81 -0.63 11.74 17.65; Cl82 0.23 10.84 19.33; Cl83 -0.09 13.71 17.19; Cl84 -2.59 11.16 17.14", "the saddle": "Si47 -1.29 9.59 13.90; Si48 1.48 12.36 13.82; Ge54 2.27 8.87 15.10; Si55 0.48 10.62 15.07; H79 0.96 10.17 17.12; Al81 -0.53 11.64 17.09; Cl82 0.80 10.30 18.54; Cl83 -0.02 13.64 17.48; Cl84 -2.54 11.10 17.43", "the path's end": "Si47 -1.29 9.61 13.91; Si48 1.46 12.36 13.82; Ge54 2.21 8.92 15.02; Si55 0.46 10.64 15.09; H79 2.48 9.60 17.38; Al81 0.12 11.22 17.43; Cl82 2.30 10.64 18.29; Cl83 0.01 13.28 17.89; Cl84 -1.14 9.94 18.53"}, "run_times": ["search for the step's paths with the learned potential PET-MAD and D3(BJ) (84 atoms): 1,115 s on 16 vCPUs (AMD EPYC).", "first guesses at the step's saddles with the learned potential PET-MAD and D3(BJ) (84 atoms): 308 s on 16 vCPUs (AMD EPYC).", "searches for saddles and their ends with a learned potential, and not DFT, 3 runs (84 atoms): 7 to 56 s each on one shared H100.", "relaxations with a learned potential, and not DFT, 2 runs (82 to 84 atoms): 15 to 33 s each on one shared H100.", "checks of the proposed structures with the learned potential PET-MAD and D3(BJ), 2 runs (84 atoms): 22 to 61 s each on 8 vCPUs (AMD EPYC, Intel Xeon).", "r²SCAN+rVV10 relaxation in our DFT code, with the learned potential PET-MAD choosing the steps, 9 runs (80 to 84 atoms): 41 to 135 s each on 16 vCPUs (AMD EPYC, Intel Xeon).", "r²SCAN+rVV10 single point in our DFT code, with a search for lower electronic states, 13 runs (80 to 84 atoms): 57 to 283 s each on 16 vCPUs (AMD EPYC, Intel Xeon).", "r²SCAN+rVV10 relaxation of a molecule in our DFT code, with the learned potential PET-MAD choosing the steps, 2 runs (2 to 4 atoms): 15 to 19 s each on 8 vCPUs (AMD EPYC).", "r²SCAN+rVV10 single point of a molecule in our DFT code, with a search for lower electronic states, 4 runs (2 to 4 atoms): 13 to 19 s each on 8 vCPUs (AMD EPYC).", "r²SCAN+rVV10 search for saddles and their ends in our DFT code, with the learned potential PET-MAD choosing the steps (84 atoms): 1,569 s on 16 vCPUs (AMD EPYC).", "search for the lowest product with the learned potential PET-MAD and D3(BJ) (84 atoms): 148 s on 16 vCPUs (Intel Xeon).", "rev-vdW-DF2 single point of a molecule in our DFT code, with a search for lower electronic states, 2 runs (2 to 4 atoms): 10 to 13 s each on 8 vCPUs (AMD EPYC).", "RPBE single point of a molecule in our DFT code, with a search for lower electronic states, 2 runs (2 to 4 atoms): 6 to 10 s each on 8 vCPUs (AMD EPYC).", "HSE06-D3(BJ) single point of a molecule in our DFT code, with a search for lower electronic states, 2 runs (2 to 4 atoms): 12 to 14 s each on 8 vCPUs (AMD EPYC).", "ωB97M-V single point of a molecule in our DFT code, with a search for lower electronic states, 2 runs (2 to 4 atoms): 28 to 30 s each on 8 vCPUs (AMD EPYC).", "rev-vdW-DF2 single point in our DFT code, with a search for lower electronic states (80 atoms): 44 s on 16 vCPUs (AMD EPYC).", "RPBE single point in our DFT code, with a search for lower electronic states (80 atoms): 43 s on 16 vCPUs (AMD EPYC).", "HSE06-D3(BJ) single point in our DFT code, with a search for lower electronic states (80 atoms): 16 s on one H200.", "ωB97M-V single point in our DFT code, with a search for lower electronic states (80 atoms): 42 s on one H200.", "rev-vdW-DF2 single points on 4 structures in our DFT code, with a search for lower electronic states (84 atoms): 428 s on 16 vCPUs (AMD EPYC).", "RPBE single points on 4 structures in our DFT code, with a search for lower electronic states (84 atoms): 252 s on 16 vCPUs (AMD EPYC).", "HSE06-D3(BJ) single points on 4 structures in our DFT code, with a search for lower electronic states (84 atoms): 74 s on one H100.", "ωB97M-V single points on 4 structures in our DFT code, with a search for lower electronic states (84 atoms): 161 s on one H100.", "r²SCAN+rVV10 single points on 4 structures in our DFT code, with a search for lower electronic states (84 atoms): 1,328 s on 16 vCPUs (Intel Xeon).", "r²SCAN+rVV10 force constants by finite differences in our DFT code, 5 runs (80 to 84 atoms): 228 to 770 s each on 16 vCPUs (AMD EPYC, Intel Xeon 6975P-C).", "r²SCAN+rVV10 force constants by finite differences in our DFT code, 2 runs (2 to 4 atoms): 21 to 55 s each on 8 vCPUs (AMD EPYC).", "single points of a molecule or a capped cluster in HSE06-D3(BJ), ωB97M-V, r²SCAN+rVV10, in a triple-zeta basis, in our DFT code, 7 runs (2 to 18 atoms): 4 to 29 s each on 8 vCPUs (AMD EPYC, AMD EPYC 9755).", "CCSD(T) of a molecule or a capped cluster in a triple-zeta basis, with MP2 in a quadruple-zeta one, in our DFT code, 3 runs (2 to 14 atoms): 4 to 34 s each on 8 vCPUs (AMD EPYC).", "CCSD(T) of a molecule or a capped cluster in a triple-zeta basis, with MP2 in a quadruple-zeta one, in our DFT code, 4 runs (16 to 18 atoms): 92 to 267 s each on 16 vCPUs (AMD EPYC 9755, Intel Xeon, Intel Xeon 6975P-C)."]}